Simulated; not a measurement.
{"material": "amorphous Sb₁₃Te₄₉Se₃₈", "family": "selector and phase-change alloys", "design": {"base": "Te", "second": "Se", "second_percent": 38, "third": "Sb", "third_percent": 13, "fourth": null, "fourth_percent": 0}, "nominal_atomic_percent": {"Sb": 13.0, "Se": 38.0, "Te": 49.0}, "method": "One cell of this glass. A learned potential (a NEP) made a melt of about 100 atoms at 1400 K. The DFT code then cooled it on r²SCAN+rVV10's own forces, from 1200 to 300 K at 14 K/ps under 0.3 GPa, at Γ, with large-core PAW datasets, a cutoff of 300 eV, a smearing of 0.15 eV, steps of 10 fs and a loose convergence of the electrons. It then relaxed the atoms and the volume at 0 K, with its usual datasets. One cell's values scatter about the glass's. The load was chosen to bring six trial glasses near their measured densities when a learned potential cooled them. So fast a quench leaves more disorder than a real glass has, and the composition may really crystallise or unmix. The DFT code calculated the cells in r²SCAN+rVV10 at Γ, without spin. A cell counts as relaxed if no force is over 0.15 eV/Å. A learned potential proposes how the ions follow a strain or a field, and directions in which it slides are pinned. That can leave one cell's modulus a fifth too high. The moduli are Voigt's averages, an upper bound. Neighbours are counted within 0.4 Å of the sum of their covalent radii but not across four-membered rings, and their means are over the atoms. The mean bond length averages each kind of bond's median. The formation energy is from the elements' crystals, in the same build and at the same cutoff but on their own k-meshes, with no correction. The electrons' responses are plain r²SCAN's. ε∞ and the Born charges are by perturbation theory, on a shifted 2×2×2 mesh. The spectrum is the DFT code's, of independent electrons on a 2×2×2 mesh, with the empty bands raised by HSE06's shift. Tauc's line is fitted where α is 100,000 to 400,000 per cm. The index is at 1550 nm, from that spectrum alone. The index leaves out the defects' absorption, below the Tauc gap or under 0.25 eV in r²SCAN. From that cut up to the foot of the range of Tauc's fit, or to 0.2 eV above the cut if that is higher, ε₂ is capped by a curve of Tauc's form, (1 − cut/E)², which is scaled to meet the spectrum there, so that ε₂ falls to zero with no step. That shape is a choice. The cut, and the share of ε₂ that the cap keeps, are the whole glass's. A nearly gapless cell's index can be a fifth from the others'. The gap between a cell's HSE06 levels is left out where its gap at Γ in r²SCAN+rVV10 is under 0.25 eV, as such a cell may have a lower state with spin.", "check_against_measurements": "None of these values has been checked against measurements.", "atoms_in_the_cell": {"Sb": 12, "Se": 37, "Te": 48}, "density_g_per_cm3": 5.33, "youngs_modulus_gpa": null, "mean_coordination": 2.227, "mean_bond_length_angstrom": 2.689, "formation_energy_ev_per_atom": 0.033, "refractive_index": 3.839, "tauc_gap_ev": null, "bulk_modulus_gpa": null, "shear_modulus_gpa": null, "hse06_gap_between_levels_at_gamma_ev": null, "failures": ["It gave no response to a field. Its gap in r²SCAN is under 0.25 eV, at Γ or on a 2×2×2 mesh, which is too narrow for a response to a field."], "structure_relaxed_by_dft": {"cubic_cell_side_angstrom": 14.849, "positions_angstrom": {"Sb": [[13.192, 10.64, 7.118], [5.475, 11.472, 12.115], [6.45, 9.769, 2.608], [6.255, 10.049, 8.236], [4.124, 7.578, 12.041], [13.79, 0.181, 13.664], [5.223, 4.796, 3.616], [12.198, 12.558, 3.419], [0.098, 6.349, 11.177], [8.335, 3.246, 1.815], [8.042, 7.794, 14.511], [7.482, 13.639, 8.021]], "Se": [[11.456, 11.305, 1.241], [6.284, 2.459, 3.868], [11.066, 11.3, 8.564], [13.567, 1.472, 2.436], [8.487, 6.017, 11.248], [3.023, 4.128, 2.407], [14.764, 0.183, 11.137], [3.136, 10.654, 13.195], [3.876, 10.045, 5.185], [13.451, 3.515, 12.211], [4.534, 3.331, 14.424], [12.619, 9.833, 11.156], [3.144, 7.316, 7.966], [3.98, 11.202, 8.89], [6.12, 8.91, 11.174], [5.356, 13.844, 13.772], [7.729, 11.687, 9.711], [11.331, 4.28, 11.397], [6.619, 5.16, 1.437], [1.569, 5.499, 13.215], [8.658, 8.547, 2.102], [4.293, 0.488, 2.385], [10.24, 6.408, 14.34], [13.769, 8.395, 8.298], [11.138, 8.96, 5.639], [13.994, 12.533, 13.058], [13.72, 14.072, 1.632], [1.579, 3.476, 9.806], [5.725, 8.541, 4.84], [9.315, 4.215, 14.271], [6.77, 11.744, 6.253], [7.529, 1.546, 14.764], [0.197, 12.056, 8.456], [4.596, 5.255, 10.893], [9.014, 9.943, 13.365], [7.179, 11.249, 14.134], [4.734, 8.359, 1.239]], "Te": [[9.729, 4.339, 5.134], [2.046, 8.4, 5.903], [9.276, 14.545, 14.761], [1.977, 4.305, 4.799], [2.723, 2.189, 13.098], [9.873, 14.58, 3.854], [3.743, 2.13, 9.764], [2.172, 1.745, 5.772], [9.913, 10.941, 4.772], [5.474, 13.631, 3.903], [10.538, 8.314, 11.011], [1.45, 12.61, 4.617], [9.21, 7.696, 7.666], [7.474, 5.883, 8.956], [14.099, 8.556, 12.821], [0.503, 6.919, 2.406], [8.071, 2.248, 6.152], [2.059, 8.357, 10.113], [0.449, 4.938, 7.695], [13.702, 6.844, 6.135], [11.777, 2.627, 0.953], [9.956, 1.806, 8.259], [8.043, 6.486, 5.448], [13.627, 4.341, 14.623], [8.281, 2.617, 10.35], [10.437, 13.041, 6.669], [14.756, 13.758, 6.612], [13.611, 4.539, 3.914], [2.92, 14.196, 13.54], [11.015, 13.313, 10.836], [14.587, 10.515, 3.788], [6.304, 4.49, 12.629], [4.413, 13.448, 7.708], [2.246, 14.131, 1.497], [11.319, 5.859, 2.819], [7.872, 13.104, 2.615], [11.879, 6.191, 9.758], [12.96, 3.424, 7.979], [13.92, 11.241, 0.445], [2.564, 14.419, 9.645], [10.991, 0.601, 12.728], [3.385, 10.515, 0.881], [6.681, 0.484, 10.662], [12.877, 2.241, 5.447], [1.67, 7.498, 14.828], [12.899, 8.184, 2.206], [4.638, 2.087, 6.946], [12.642, 0.364, 9.637]]}}, "notes_on_the_results": {"why_null": "Values of hse06_gap_between_levels_at_gamma_ev and tauc_gap_ev that aren't known to be sound are left out. Values of youngs_modulus_gpa, bulk_modulus_gpa and shear_modulus_gpa that aren't known to be sound are left out."}, "run_times": ["melt and quench on a learned NEP in LAMMPS, and an anneal on PET-MAD-S 1.6, of which only 4 hot melts are used here, 6 runs (97 to 103 atoms): 679 to 1,114 s each on 4 vCPUs (AMD EPYC, Intel Xeon).", "r²SCAN+rVV10 dynamics in the DFT code, for one of a quench's four stages, 16 runs (97 to 103 atoms): 183 to 313 s each on one H100.", "r²SCAN+rVV10 relaxation, 4 runs (97 to 103 atoms): 122 to 639 s each on 8 vCPUs (AMD EPYC).", "r²SCAN optical spectrum and HSE06 levels in the DFT code, 4 runs (97 to 103 atoms): 123 to 235 s each on 16 vCPUs (AMD EPYC).", "r²SCAN+rVV10 elastic constants in the DFT code, with the ions' moves proposed by the learned potential PET-MAD-S 1.6, 4 runs (97 to 103 atoms): 244 to 605 s each on 16 vCPUs (AMD EPYC, Intel Xeon).", "r²SCAN response to a field in the DFT code, 3 runs (97 to 103 atoms): 24 to 33 s each on one H100.", "r²SCAN+rVV10 force constants in the DFT code, along moves proposed by the learned potential PET-MAD-S 1.6, 3 runs (97 to 103 atoms): 136 to 209 s each on 16 vCPUs (AMD EPYC)."]}